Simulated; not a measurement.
{"material": "amorphous Ge₀.₉Sc₀.₁O₁.₄₂N₀.₃₅ on 4H-SiC", "family": "amorphous insulators on GaN and silicon carbide", "design": {"channel": "4H-SiC", "host": "Ge", "guest": "Sc", "share": 0.1, "nitrogen": 0.2}, "what": "one periodic stack of amorphous Ge₀.₉Sc₀.₁O₁.₄₂N₀.₃₅ and 4H-SiC(0001), with two interfaces", "formula": "Sc4C120Ge36H24N16O66Si120", "method": "Quenched from the melt with the learned potential PET-MAD, and partly relaxed in r²SCAN with the channel's inner planes held. The barriers use this stack's line-up, HSE06 edges for the channel, and dielectric-dependent PBE0 edges for the vibrating glass. The channel is two mirrored halves, whose backs are capped with hydrogen and face each other across a gap.", "check_against_measurements": {"summary": "Barriers for holes were compared with 18 photoemission values from three groups, mostly of simple oxides on GaN. A change of insulator within one group's values was 0.63 eV off, against 1.03 eV for predicting no change, but among the metal oxides alone it was hardly better than predicting no change. Barriers for electrons failed the same check (1.6 eV off, no better than no change), and oxynitrides, the interface's own dipole and the other properties are unchecked.", "properties": {"barrier for holes": {"bar": "missed, with an error in a change of 0.63 eV, where 0.5 was allowed and predicting no change gives 1.03", "least_change_taken_as_resolved": "0.65 eV"}}, "failed": {"barrier for electrons": "an error in a change of 1.63 eV, against a bar of 0.50 and 1.60 for predicting no change"}}, "known_limit": "Against 12 measured cases on GaN and SiC, ten of this method's conduction edges were within about 0.8 eV, as often high as low. MgO's was about 3 eV too low, and that of an oxide of Al and Ti 1.5 eV too high. So a change in the barrier for electrons between insulators was no better than predicting none.", "caveats": ["By our own rule, a cell is partly crystallised if its cations' strongest Bragg peak is over half a perfect crystal's. Glassy ones have 0.15 to 0.4 of it, and some lie between.", "The hybrid's gaps of these glasses can miss those of real films by about 2 eV either way. Silica's is 9.9 eV against a measured 8.9 (Afanas'ev and Stesmans, 2000), and MgO's barriers on GaN are 2.3 eV for holes and 0.1 for electrons, against a measured 1.2 and 2.8 (Supardan and colleagues, 2019)."], "quench_ps": 13.8, "partly_crystallised": false, "strongest_bragg_peak_of_the_cations": 0.367, "barriers_ev": {"electrons": 0.063, "holes": 1.95}, "r2scan_gap_at_one_k_point_ev": 2.144, "largest_force_left_ev_angstrom": 0.094, "structure_from_learned_potential": {"lattice_angstrom": [[9.228, 5.328, 0.0], [-9.228, 5.328, 0.0], [0.0, 0.0, 47.297]], "sites_fractional": [["Si", 0.002, 0.5025, 0.5779], ["Si", 0.1705, 0.8345, 0.5796], ["Si", 0.0046, 0.0057, 0.5786], ["Si", 0.1633, 0.3376, 0.581], ["Si", 0.3336, 0.6684, 0.578], ["Si", 0.3338, 0.1713, 0.579], ["Si", 0.5004, 0.4983, 0.5796], ["Si", 0.6658, 0.8358, 0.5801], ["Si", 0.5019, 0.0013, 0.5786], ["Si", 0.6694, 0.3374, 0.5795], ["Si", 0.8368, 0.6753, 0.5792], ["Si", 0.8294, 0.1673, 0.5789], ["C", 0.1681, 0.6693, 0.565], ["C", 0.3346, 0.0029, 0.5667], ["C", 0.1683, 0.1738, 0.5659], ["C", 0.3333, 0.5002, 0.567], ["C", 0.5016, 0.8349, 0.5656], ["C", 0.5024, 0.3348, 0.5659], ["C", 0.6663, 0.6691, 0.5667], ["C", 0.8337, 0.0014, 0.5666], ["C", 0.6661, 0.17, 0.5656], ["C", 0.8352, 0.5058, 0.5664], ["C", 0.0052, 0.8382, 0.5663], ["C", 0.9983, 0.3336, 0.566], ["Si", 0.1668, 0.6673, 0.5257], ["Si", 0.3334, 0.0005, 0.5264], ["Si", 0.1669, 0.1685, 0.5262], ["Si", 0.3331, 0.4994, 0.5265], ["Si", 0.5006, 0.8335, 0.526], ["Si", 0.5005, 0.3334, 0.5262], ["Si", 0.6663, 0.6671, 0.5265], ["Si", 0.8332, 0.0001, 0.5264], ["Si", 0.6664, 0.1674, 0.526], ["Si", 0.8334, 0.5011, 0.5263], ["Si", 0.0011, 0.834, 0.5262], ["Si", 0.9999, 0.3329, 0.5262], ["C", 0.1667, 0.5, 0.513], ["C", 0.3333, 0.8333, 0.513], ["C", 0.1667, 1.0, 0.513], ["C", 0.3333, 0.3333, 0.513], ["C", 0.5, 0.6667, 0.513], ["C", 0.5, 0.1667, 0.513], ["C", 0.6667, 0.5, 0.513], ["C", 0.8333, 0.8333, 0.513], ["C", 0.6667, 1.0, 0.513], ["C", 0.8333, 0.3333, 0.513], ["C", 0.0, 0.6667, 0.513], ["C", 0.0, 0.1667, 0.513], ["Si", 0.1667, 0.5, 0.4729], ["Si", 0.3333, 0.8333, 0.4729], ["Si", 0.1667, 1.0, 0.4729], ["Si", 0.3333, 0.3333, 0.4729], ["Si", 0.5, 0.6667, 0.4729], ["Si", 0.5, 0.1667, 0.4729], ["Si", 0.6667, 0.5, 0.4729], ["Si", 0.8333, 0.8333, 0.4729], ["Si", 0.6667, 1.0, 0.4729], ["Si", 0.8333, 0.3333, 0.4729], ["Si", 0.0, 0.6667, 0.4729], ["Si", 0.0, 0.1667, 0.4729], ["C", 0.1667, 0.6667, 0.4596], ["C", 0.3333, 0.0, 0.4596], ["C", 0.1667, 0.1667, 0.4596], ["C", 0.3333, 0.5, 0.4596], ["C", 0.5, 0.8333, 0.4596], ["C", 0.5, 0.3333, 0.4596], ["C", 0.6667, 0.6667, 0.4596], ["C", 0.8333, 0.0, 0.4596], ["C", 0.6667, 0.1667, 0.4596], ["C", 0.8333, 0.5, 0.4596], ["C", 0.0, 0.8333, 0.4596], ["C", 0.0, 0.3333, 0.4596], ["Si", 0.1667, 0.6667, 0.4197], ["Si", 0.3333, 0.0, 0.4197], ["Si", 0.1667, 0.1667, 0.4197], ["Si", 0.3333, 0.5, 0.4197], ["Si", 0.5, 0.8333, 0.4197], ["Si", 0.5, 0.3333, 0.4197], ["Si", 0.6667, 0.6667, 0.4197], ["Si", 0.8333, 0.0, 0.4197], ["Si", 0.6667, 0.1667, 0.4197], ["Si", 0.8333, 0.5, 0.4197], ["Si", 0.0, 0.8333, 0.4197], ["Si", 0.0, 0.3333, 0.4197], ["C", 1.0, 0.5, 0.4065], ["C", 0.1667, 0.8333, 0.4065], ["C", 0.0, 0.0, 0.4065], ["C", 0.1667, 0.3333, 0.4065], ["C", 0.3333, 0.6667, 0.4065], ["C", 0.3333, 0.1667, 0.4065], ["C", 0.5, 0.5, 0.4065], ["C", 0.6667, 0.8333, 0.4065], ["C", 0.5, 1.0, 0.4065], ["C", 0.6667, 0.3333, 0.4065], ["C", 0.8333, 0.6667, 0.4065], ["C", 0.8333, 0.1667, 0.4065], ["Si", 1.0, 0.5, 0.3665], ["Si", 0.1667, 0.8333, 0.3665], ["Si", 0.0, 0.0, 0.3665], ["Si", 0.1667, 0.3333, 0.3665], ["Si", 0.3333, 0.6667, 0.3665], ["Si", 0.3333, 0.1667, 0.3665], ["Si", 0.5, 0.5, 0.3665], ["Si", 0.6667, 0.8333, 0.3665], ["Si", 0.5, 1.0, 0.3665], ["Si", 0.6667, 0.3333, 0.3665], ["Si", 0.8333, 0.6667, 0.3665], ["Si", 0.8333, 0.1667, 0.3665], ["C", 0.1667, 0.6667, 0.3531], ["C", 0.3333, 0.0, 0.3531], ["C", 0.1667, 0.1667, 0.3531], ["C", 0.3333, 0.5, 0.3531], ["C", 0.5, 0.8333, 0.3531], ["C", 0.5, 0.3333, 0.3531], ["C", 0.6667, 0.6667, 0.3531], ["C", 0.8333, 0.0, 0.3531], ["C", 0.6667, 0.1667, 0.3531], ["C", 0.8333, 0.5, 0.3531], ["C", 0.0, 0.8333, 0.3531], ["C", 0.0, 0.3333, 0.3531], ["H", 0.1667, 0.6667, 0.3305], ["H", 0.3333, 0.0, 0.3305], ["H", 0.1667, 0.1667, 0.3305], ["H", 0.3333, 0.5, 0.3305], ["H", 0.5, 0.8333, 0.3305], ["H", 0.5, 0.3333, 0.3305], ["H", 0.6667, 0.6667, 0.3305], ["H", 0.8333, 0.0, 0.3305], ["H", 0.6667, 0.1667, 0.3305], ["H", 0.8333, 0.5, 0.3305], ["H", 0.0, 0.8333, 0.3305], ["H", 0.0, 0.3333, 0.3305], ["Si", 0.9989, 0.5053, 0.9988], ["Si", 0.1668, 0.832, 0.9981], ["Si", 0.0043, 0.0063, 0.9987], ["Si", 0.1636, 0.3358, 0.0006], ["Si", 0.3347, 0.667, 0.9997], ["Si", 0.3371, 0.17, 0.0004], ["Si", 0.4965, 0.4985, 0.0002], ["Si", 0.6654, 0.8323, 0.0015], ["Si", 0.5007, 0.0001, 0.9986], ["Si", 0.6687, 0.3351, 0.0015], ["Si", 0.8336, 0.6723, 0.0001], ["Si", 0.8323, 0.1663, 0.9999], ["C", 0.1679, 0.6679, 0.0125], ["C", 0.3327, 0.9992, 0.0119], ["C", 0.168, 0.1698, 0.013], ["C", 0.3317, 0.5007, 0.0137], ["C", 0.4997, 0.8344, 0.0135], ["C", 0.5013, 0.3356, 0.0139], ["C", 0.665, 0.6655, 0.0134], ["C", 0.8347, 0.9996, 0.0132], ["C", 0.6652, 0.1658, 0.0134], ["C", 0.8345, 0.5054, 0.0133], ["C", 0.0028, 0.8376, 0.0123], ["C", 0.9972, 0.3369, 0.0128], ["Si", 0.1669, 0.6668, 0.0527], ["Si", 0.333, 0.9994, 0.0526], ["Si", 0.1666, 0.1669, 0.0531], ["Si", 0.3329, 0.5002, 0.0533], ["Si", 0.4998, 0.8338, 0.0532], ["Si", 0.5001, 0.3339, 0.0535], ["Si", 0.6664, 0.6662, 0.0534], ["Si", 0.8338, 0.9999, 0.0531], ["Si", 0.6661, 0.1659, 0.0531], ["Si", 0.8338, 0.5012, 0.0532], ["Si", 0.0009, 0.8345, 0.0527], ["Si", 0.9994, 0.3344, 0.0529], ["C", 0.1667, 0.5, 0.0664], ["C", 0.3333, 0.8333, 0.0664], ["C", 0.1667, 1.0, 0.0664], ["C", 0.3333, 0.3333, 0.0664], ["C", 0.5, 0.6667, 0.0664], ["C", 0.5, 0.1667, 0.0664], ["C", 0.6667, 0.5, 0.0664], ["C", 0.8333, 0.8333, 0.0664], ["C", 0.6667, 1.0, 0.0664], ["C", 0.8333, 0.3333, 0.0664], ["C", 0.0, 0.6667, 0.0664], ["C", 0.0, 0.1667, 0.0664], ["Si", 0.1667, 0.5, 0.1065], ["Si", 0.3333, 0.8333, 0.1065], ["Si", 0.1667, 1.0, 0.1065], ["Si", 0.3333, 0.3333, 0.1065], ["Si", 0.5, 0.6667, 0.1065], ["Si", 0.5, 0.1667, 0.1065], ["Si", 0.6667, 0.5, 0.1065], ["Si", 0.8333, 0.8333, 0.1065], ["Si", 0.6667, 1.0, 0.1065], ["Si", 0.8333, 0.3333, 0.1065], ["Si", 0.0, 0.6667, 0.1065], ["Si", 0.0, 0.1667, 0.1065], ["C", 0.1667, 0.6667, 0.1198], ["C", 0.3333, 0.0, 0.1198], ["C", 0.1667, 0.1667, 0.1198], ["C", 0.3333, 0.5, 0.1198], ["C", 0.5, 0.8333, 0.1198], ["C", 0.5, 0.3333, 0.1198], ["C", 0.6667, 0.6667, 0.1198], ["C", 0.8333, 0.0, 0.1198], ["C", 0.6667, 0.1667, 0.1198], ["C", 0.8333, 0.5, 0.1198], ["C", 0.0, 0.8333, 0.1198], ["C", 0.0, 0.3333, 0.1198], ["Si", 0.1667, 0.6667, 0.1597], ["Si", 0.3333, 0.0, 0.1597], ["Si", 0.1667, 0.1667, 0.1597], ["Si", 0.3333, 0.5, 0.1597], ["Si", 0.5, 0.8333, 0.1597], ["Si", 0.5, 0.3333, 0.1597], ["Si", 0.6667, 0.6667, 0.1597], ["Si", 0.8333, 0.0, 0.1597], ["Si", 0.6667, 0.1667, 0.1597], ["Si", 0.8333, 0.5, 0.1597], ["Si", 0.0, 0.8333, 0.1597], ["Si", 0.0, 0.3333, 0.1597], ["C", 1.0, 0.5, 0.1729], ["C", 0.1667, 0.8333, 0.1729], ["C", 0.0, 0.0, 0.1729], ["C", 0.1667, 0.3333, 0.1729], ["C", 0.3333, 0.6667, 0.1729], ["C", 0.3333, 0.1667, 0.1729], ["C", 0.5, 0.5, 0.1729], ["C", 0.6667, 0.8333, 0.1729], ["C", 0.5, 1.0, 0.1729], ["C", 0.6667, 0.3333, 0.1729], ["C", 0.8333, 0.6667, 0.1729], ["C", 0.8333, 0.1667, 0.1729], ["Si", 1.0, 0.5, 0.2129], ["Si", 0.1667, 0.8333, 0.2129], ["Si", 0.0, 0.0, 0.2129], ["Si", 0.1667, 0.3333, 0.2129], ["Si", 0.3333, 0.6667, 0.2129], ["Si", 0.3333, 0.1667, 0.2129], ["Si", 0.5, 0.5, 0.2129], ["Si", 0.6667, 0.8333, 0.2129], ["Si", 0.5, 1.0, 0.2129], ["Si", 0.6667, 0.3333, 0.2129], ["Si", 0.8333, 0.6667, 0.2129], ["Si", 0.8333, 0.1667, 0.2129], ["C", 0.1667, 0.6667, 0.2263], ["C", 0.3333, 0.0, 0.2263], ["C", 0.1667, 0.1667, 0.2263], ["C", 0.3333, 0.5, 0.2263], ["C", 0.5, 0.8333, 0.2263], ["C", 0.5, 0.3333, 0.2263], ["C", 0.6667, 0.6667, 0.2263], ["C", 0.8333, 0.0, 0.2263], ["C", 0.6667, 0.1667, 0.2263], ["C", 0.8333, 0.5, 0.2263], ["C", 0.0, 0.8333, 0.2263], ["C", 0.0, 0.3333, 0.2263], ["H", 0.1667, 0.6667, 0.2489], ["H", 0.3333, 0.0, 0.2489], ["H", 0.1667, 0.1667, 0.2489], ["H", 0.3333, 0.5, 0.2489], ["H", 0.5, 0.8333, 0.2489], ["H", 0.5, 0.3333, 0.2489], ["H", 0.6667, 0.6667, 0.2489], ["H", 0.8333, 0.0, 0.2489], ["H", 0.6667, 0.1667, 0.2489], ["H", 0.8333, 0.5, 0.2489], ["H", 0.0, 0.8333, 0.2489], ["H", 0.0, 0.3333, 0.2489], ["O", 0.5533, 0.792, 0.8679], ["N", 0.013, 0.0195, 0.9615], ["O", 0.1259, 0.8307, 0.6751], ["O", 0.7641, 0.8102, 0.7209], ["Sc", 0.6896, 0.0213, 0.938], ["N", 0.4926, 0.2613, 0.7693], ["Ge", 0.0576, 0.4188, 0.6407], ["Ge", 0.069, 0.9575, 0.6782], ["O", 0.6611, 0.7631, 0.8172], ["O", 0.7084, 0.1889, 0.917], ["O", 0.181, 0.3261, 0.8597], ["N", 0.665, 0.8392, 0.6174], ["O", 0.999, 0.2013, 0.9128], ["O", 0.6716, 0.6122, 0.6568], ["Ge", 0.2452, 0.7354, 0.6354], ["O", 0.3972, 0.0083, 0.9039], ["Ge", 0.1674, 0.1718, 0.6296], ["Ge", 0.6234, 0.2391, 0.7539], ["N", 0.676, 0.3449, 0.6164], ["N", 0.4829, 0.9404, 0.7129], ["O", 0.9705, 0.0258, 0.8603], ["O", 0.8933, 0.5332, 0.8653], ["O", 0.3691, 0.644, 0.8193], ["Ge", 0.9924, 0.6567, 0.9412], ["Ge", 0.9218, 0.8843, 0.7459], ["O", 0.9416, 0.3888, 0.8137], ["O", 0.2628, 0.2653, 0.9225], ["Ge", 0.4679, 0.1798, 0.889], ["Ge", 0.8265, 0.1202, 0.7494], ["Sc", 0.5767, 0.6346, 0.7373], ["O", 0.3474, 0.3101, 0.8142], ["N", 0.1507, 0.5952, 0.6612], ["O", 0.4088, 0.8301, 0.6572], ["Ge", 0.4598, 0.7872, 0.6923], ["N", 0.8937, 0.909, 0.6629], ["O", 0.8478, 0.6945, 0.9647], ["Ge", 0.5862, 0.9289, 0.6385], ["O", 0.9792, 0.7923, 0.9201], ["O", 0.3268, 0.6668, 0.6125], ["Ge", 0.0544, 0.6449, 0.6875], ["Sc", 0.6869, 0.4932, 0.8832], ["O", 0.8271, 0.1538, 0.9662], ["N", 0.5424, 0.3283, 0.9164], ["O", 0.7736, 0.7231, 0.8723], ["O", 0.669, 0.3393, 0.9675], ["O", 0.9319, 0.796, 0.8208], ["O", 0.3221, 0.1796, 0.6135], ["Ge", 0.3636, 0.6444, 0.7819], ["O", 0.1892, 0.1305, 0.6643], ["O", 0.3482, 0.6704, 0.9647], ["O", 0.658, 0.8179, 0.9664], ["O", 0.6681, 0.5073, 0.8077], ["Ge", 0.8902, 0.8626, 0.9399], ["N", 0.6678, 0.2663, 0.7161], ["Ge", 0.5149, 0.6707, 0.8402], ["O", 0.5018, 0.8074, 0.9229], ["Ge", 0.7589, 0.2607, 0.6382], ["Ge", 0.6592, 0.7799, 0.8951], ["O", 0.5731, 0.6156, 0.9144], ["O", 0.1959, 0.4866, 0.7742], ["O", 0.5003, 0.4825, 0.6141], ["Ge", 0.0986, 0.1944, 0.9416], ["O", 0.3518, 0.1814, 0.9661], ["O", 0.8681, 0.567, 0.6898], ["O", 0.8326, 0.5099, 0.92], ["Ge", 0.0204, 0.1944, 0.8761], ["O", 0.325, 0.1784, 0.8691], ["O", 0.906, 0.2605, 0.8651], ["O", 0.0135, 0.5034, 0.612], ["O", 0.4926, 0.5057, 0.857], ["N", 0.7952, 0.9192, 0.9164], ["N", 0.4852, 0.4991, 0.9637], ["N", 0.8102, 0.0958, 0.7101], ["N", 0.9028, 0.3264, 0.6624], ["O", 0.1627, 0.8137, 0.9629], ["O", 0.7896, 0.7283, 0.7667], ["O", 0.5856, 0.3437, 0.668], ["Ge", 0.0739, 0.6729, 0.8789], ["O", 0.9124, 0.3072, 0.7566], ["Ge", 0.9715, 0.4288, 0.8494], ["O", 0.1533, 0.3348, 0.9662], ["O", 0.8415, 0.6965, 0.6136], ["Ge", 0.4211, 0.3333, 0.943], ["Ge", 0.7059, 0.3326, 0.9322], ["O", 0.6138, 0.2993, 0.8668], ["Ge", 0.3396, 0.3256, 0.8505], ["N", 0.149, 0.3292, 0.619], ["Ge", 0.8177, 0.9445, 0.6942], ["Ge", 0.1349, 0.7407, 0.7537], ["Ge", 0.483, 0.9094, 0.7522], ["Ge", 0.0192, 0.4462, 0.7805], ["O", 0.0791, 0.8696, 0.7499], ["O", 0.6362, 0.8653, 0.6737], ["O", 0.0206, 0.0165, 0.613], ["Ge", 0.771, 0.7749, 0.638], ["O", 0.1428, 0.6711, 0.7197], ["O", 0.9152, 0.0312, 0.7627], ["O", 0.4321, 0.6337, 0.7079], ["N", 0.3101, 0.7961, 0.7699], ["O", 0.1806, 0.8277, 0.6147], ["O", 0.5025, 0.989, 0.6129], ["Sc", 0.3437, 0.8591, 0.9332], ["Ge", 0.7669, 0.6959, 0.8031], ["Ge", 0.9434, 0.8516, 0.8564], ["O", 0.1434, 0.5808, 0.8588], ["O", 0.0939, 0.8368, 0.8671], ["Ge", 0.4946, 0.3973, 0.7908], ["O", 0.1347, 0.6788, 0.914], ["N", 0.6436, 0.0817, 0.7629], ["Ge", 0.5037, 0.6677, 0.9464], ["O", 0.6312, 0.0982, 0.6599], ["O", 0.0141, 0.9987, 0.7111], ["O", 0.5322, 0.7774, 0.7624], ["O", 0.5005, 0.9899, 0.9639], ["O", 0.461, 0.5279, 0.7734], ["Ge", 0.6115, 0.4492, 0.6375], ["O", 0.6172, 0.4948, 0.7217], ["Ge", 0.6517, 0.1071, 0.6993], ["O", 0.9906, 0.5205, 0.9643], ["O", 0.9959, 0.5938, 0.7722], ["O", 0.8047, 0.1598, 0.6132], ["Ge", 0.6903, 0.4288, 0.6986]]}, "structure_after_r2scan": {"lattice_angstrom": [[9.228, 5.328, 0.0], [-9.228, 5.328, 0.0], [0.0, 0.0, 47.297]], "sites_fractional": [["Si", 0.0015, 0.4995, 0.5781], ["Si", 0.1691, 0.8309, 0.5798], ["Si", 0.0029, 0.0014, 0.5786], ["Si", 0.1623, 0.3336, 0.5813], ["Si", 0.3326, 0.6652, 0.578], ["Si", 0.3326, 0.1678, 0.5792], ["Si", 0.4996, 0.4948, 0.5798], ["Si", 0.6646, 0.8318, 0.58], ["Si", 0.5008, 0.9976, 0.5788], ["Si", 0.6679, 0.3327, 0.5793], ["Si", 0.8352, 0.6707, 0.579], ["Si", 0.8286, 0.1642, 0.5789], ["C", 0.167, 0.6662, 0.5651], ["C", 0.3338, 0.0001, 0.567], ["C", 0.1669, 0.17, 0.566], ["C", 0.3326, 0.4972, 0.5673], ["C", 0.5002, 0.8318, 0.5656], ["C", 0.5009, 0.3313, 0.5659], ["C", 0.6652, 0.6655, 0.5666], ["C", 0.8329, 0.9985, 0.5667], ["C", 0.665, 0.1659, 0.5656], ["C", 0.8344, 0.5021, 0.5666], ["C", 0.0035, 0.8344, 0.5663], ["C", 0.9976, 0.3309, 0.5662], ["Si", 0.1666, 0.6669, 0.5258], ["Si", 0.3333, 0.0, 0.5265], ["Si", 0.1667, 0.168, 0.5262], ["Si", 0.3329, 0.4987, 0.5266], ["Si", 0.5004, 0.833, 0.526], ["Si", 0.5002, 0.3327, 0.5262], ["Si", 0.666, 0.6664, 0.5264], ["Si", 0.8331, 0.9996, 0.5264], ["Si", 0.6661, 0.1667, 0.526], ["Si", 0.8334, 0.5004, 0.5263], ["Si", 0.001, 0.8334, 0.5263], ["Si", 0.9998, 0.3324, 0.5262], ["C", 0.1667, 0.5, 0.513], ["C", 0.3333, 0.8333, 0.513], ["C", 0.1667, 1.0, 0.513], ["C", 0.3333, 0.3333, 0.513], ["C", 0.5, 0.6667, 0.513], ["C", 0.5, 0.1667, 0.513], ["C", 0.6667, 0.5, 0.513], ["C", 0.8333, 0.8333, 0.513], ["C", 0.6667, 1.0, 0.513], ["C", 0.8333, 0.3333, 0.513], ["C", 0.0, 0.6667, 0.513], ["C", 0.0, 0.1667, 0.513], ["Si", 0.1667, 0.5, 0.4729], ["Si", 0.3333, 0.8333, 0.4729], ["Si", 0.1667, 1.0, 0.4729], ["Si", 0.3333, 0.3333, 0.4729], ["Si", 0.5, 0.6667, 0.4729], ["Si", 0.5, 0.1667, 0.4729], ["Si", 0.6667, 0.5, 0.4729], ["Si", 0.8333, 0.8333, 0.4729], ["Si", 0.6667, 1.0, 0.4729], ["Si", 0.8333, 0.3333, 0.4729], ["Si", 0.0, 0.6667, 0.4729], ["Si", 0.0, 0.1667, 0.4729], ["C", 0.1667, 0.6667, 0.4596], ["C", 0.3333, 0.0, 0.4596], ["C", 0.1667, 0.1667, 0.4596], ["C", 0.3333, 0.5, 0.4596], ["C", 0.5, 0.8333, 0.4596], ["C", 0.5, 0.3333, 0.4596], ["C", 0.6667, 0.6667, 0.4596], ["C", 0.8333, 0.0, 0.4596], ["C", 0.6667, 0.1667, 0.4596], ["C", 0.8333, 0.5, 0.4596], ["C", 0.0, 0.8333, 0.4596], ["C", 0.0, 0.3333, 0.4596], ["Si", 0.1667, 0.6667, 0.4197], ["Si", 0.3333, 0.0, 0.4197], ["Si", 0.1667, 0.1667, 0.4197], ["Si", 0.3333, 0.5, 0.4197], ["Si", 0.5, 0.8333, 0.4197], ["Si", 0.5, 0.3333, 0.4197], ["Si", 0.6667, 0.6667, 0.4197], ["Si", 0.8333, 0.0, 0.4197], ["Si", 0.6667, 0.1667, 0.4197], ["Si", 0.8333, 0.5, 0.4197], ["Si", 0.0, 0.8333, 0.4197], ["Si", 0.0, 0.3333, 0.4197], ["C", 1.0, 0.5, 0.4065], ["C", 0.1667, 0.8333, 0.4065], ["C", 0.0, 0.0, 0.4065], ["C", 0.1667, 0.3333, 0.4065], ["C", 0.3333, 0.6667, 0.4065], ["C", 0.3333, 0.1667, 0.4065], ["C", 0.5, 0.5, 0.4065], ["C", 0.6667, 0.8333, 0.4065], ["C", 0.5, 1.0, 0.4065], ["C", 0.6667, 0.3333, 0.4065], ["C", 0.8333, 0.6667, 0.4065], ["C", 0.8333, 0.1667, 0.4065], ["Si", 1.0, 0.5, 0.3665], ["Si", 0.1667, 0.8333, 0.3665], ["Si", 0.0, 0.0, 0.3665], ["Si", 0.1667, 0.3333, 0.3665], ["Si", 0.3333, 0.6667, 0.3665], ["Si", 0.3333, 0.1667, 0.3665], ["Si", 0.5, 0.5, 0.3665], ["Si", 0.6667, 0.8333, 0.3665], ["Si", 0.5, 1.0, 0.3665], ["Si", 0.6667, 0.3333, 0.3665], ["Si", 0.8333, 0.6667, 0.3665], ["Si", 0.8333, 0.1667, 0.3665], ["C", 0.1667, 0.6667, 0.3531], ["C", 0.3333, 0.0, 0.3531], ["C", 0.1667, 0.1667, 0.3531], ["C", 0.3333, 0.5, 0.3531], ["C", 0.5, 0.8333, 0.3531], ["C", 0.5, 0.3333, 0.3531], ["C", 0.6667, 0.6667, 0.3531], ["C", 0.8333, 0.0, 0.3531], ["C", 0.6667, 0.1667, 0.3531], ["C", 0.8333, 0.5, 0.3531], ["C", 0.0, 0.8333, 0.3531], ["C", 0.0, 0.3333, 0.3531], ["H", 0.1667, 0.6667, 0.3305], ["H", 0.3333, 0.0, 0.3305], ["H", 0.1667, 0.1667, 0.3305], ["H", 0.3333, 0.5, 0.3305], ["H", 0.5, 0.8333, 0.3305], ["H", 0.5, 0.3333, 0.3305], ["H", 0.6667, 0.6667, 0.3305], ["H", 0.8333, 0.0, 0.3305], ["H", 0.6667, 0.1667, 0.3305], ["H", 0.8333, 0.5, 0.3305], ["H", 0.0, 0.8333, 0.3305], ["H", 0.0, 0.3333, 0.3305], ["Si", 0.9981, 0.5029, 0.9992], ["Si", 0.1662, 0.8298, 0.9985], ["Si", 0.0036, 0.0041, 0.9989], ["Si", 0.1627, 0.3336, 0.0006], ["Si", 0.334, 0.6653, 0.0], ["Si", 0.3366, 0.1685, 0.0005], ["Si", 0.4961, 0.4967, 0.0005], ["Si", 0.6646, 0.8304, 0.0016], ["Si", 0.5003, 0.9984, 0.9989], ["Si", 0.6682, 0.3336, 0.0017], ["Si", 0.8333, 0.6706, 0.0003], ["Si", 0.8313, 0.164, 1.0], ["C", 0.1673, 0.6659, 0.0128], ["C", 0.3323, 0.998, 0.0119], ["C", 0.168, 0.1684, 0.0131], ["C", 0.331, 0.4989, 0.0136], ["C", 0.4993, 0.833, 0.0137], ["C", 0.501, 0.3338, 0.014], ["C", 0.6648, 0.6643, 0.0135], ["C", 0.8341, 0.9979, 0.0132], ["C", 0.6652, 0.1649, 0.0134], ["C", 0.8336, 0.5036, 0.0134], ["C", 0.0024, 0.8358, 0.0124], ["C", 0.9966, 0.3346, 0.0128], ["Si", 0.1669, 0.6664, 0.0528], ["Si", 0.3329, 0.999, 0.0526], ["Si", 0.1665, 0.1666, 0.0531], ["Si", 0.3326, 0.4998, 0.0533], ["Si", 0.4997, 0.8335, 0.0533], ["Si", 0.5, 0.3336, 0.0535], ["Si", 0.6663, 0.6658, 0.0534], ["Si", 0.8336, 0.9994, 0.0531], ["Si", 0.6661, 0.1657, 0.0531], ["Si", 0.8336, 0.5009, 0.0532], ["Si", 0.0008, 0.8342, 0.0528], ["Si", 0.9991, 0.3339, 0.0529], ["C", 0.1667, 0.5, 0.0664], ["C", 0.3333, 0.8333, 0.0664], ["C", 0.1667, 1.0, 0.0664], ["C", 0.3333, 0.3333, 0.0664], ["C", 0.5, 0.6667, 0.0664], ["C", 0.5, 0.1667, 0.0664], ["C", 0.6667, 0.5, 0.0664], ["C", 0.8333, 0.8333, 0.0664], ["C", 0.6667, 1.0, 0.0664], ["C", 0.8333, 0.3333, 0.0664], ["C", 0.0, 0.6667, 0.0664], ["C", 0.0, 0.1667, 0.0664], ["Si", 0.1667, 0.5, 0.1065], ["Si", 0.3333, 0.8333, 0.1065], ["Si", 0.1667, 1.0, 0.1065], ["Si", 0.3333, 0.3333, 0.1065], ["Si", 0.5, 0.6667, 0.1065], ["Si", 0.5, 0.1667, 0.1065], ["Si", 0.6667, 0.5, 0.1065], ["Si", 0.8333, 0.8333, 0.1065], ["Si", 0.6667, 1.0, 0.1065], ["Si", 0.8333, 0.3333, 0.1065], ["Si", 0.0, 0.6667, 0.1065], ["Si", 0.0, 0.1667, 0.1065], ["C", 0.1667, 0.6667, 0.1198], ["C", 0.3333, 0.0, 0.1198], ["C", 0.1667, 0.1667, 0.1198], ["C", 0.3333, 0.5, 0.1198], ["C", 0.5, 0.8333, 0.1198], ["C", 0.5, 0.3333, 0.1198], ["C", 0.6667, 0.6667, 0.1198], ["C", 0.8333, 0.0, 0.1198], ["C", 0.6667, 0.1667, 0.1198], ["C", 0.8333, 0.5, 0.1198], ["C", 0.0, 0.8333, 0.1198], ["C", 0.0, 0.3333, 0.1198], ["Si", 0.1667, 0.6667, 0.1597], ["Si", 0.3333, 0.0, 0.1597], ["Si", 0.1667, 0.1667, 0.1597], ["Si", 0.3333, 0.5, 0.1597], ["Si", 0.5, 0.8333, 0.1597], ["Si", 0.5, 0.3333, 0.1597], ["Si", 0.6667, 0.6667, 0.1597], ["Si", 0.8333, 0.0, 0.1597], ["Si", 0.6667, 0.1667, 0.1597], ["Si", 0.8333, 0.5, 0.1597], ["Si", 0.0, 0.8333, 0.1597], ["Si", 0.0, 0.3333, 0.1597], ["C", 1.0, 0.5, 0.1729], ["C", 0.1667, 0.8333, 0.1729], ["C", 0.0, 0.0, 0.1729], ["C", 0.1667, 0.3333, 0.1729], ["C", 0.3333, 0.6667, 0.1729], ["C", 0.3333, 0.1667, 0.1729], ["C", 0.5, 0.5, 0.1729], ["C", 0.6667, 0.8333, 0.1729], ["C", 0.5, 1.0, 0.1729], ["C", 0.6667, 0.3333, 0.1729], ["C", 0.8333, 0.6667, 0.1729], ["C", 0.8333, 0.1667, 0.1729], ["Si", 1.0, 0.5, 0.2129], ["Si", 0.1667, 0.8333, 0.2129], ["Si", 0.0, 0.0, 0.2129], ["Si", 0.1667, 0.3333, 0.2129], ["Si", 0.3333, 0.6667, 0.2129], ["Si", 0.3333, 0.1667, 0.2129], ["Si", 0.5, 0.5, 0.2129], ["Si", 0.6667, 0.8333, 0.2129], ["Si", 0.5, 1.0, 0.2129], ["Si", 0.6667, 0.3333, 0.2129], ["Si", 0.8333, 0.6667, 0.2129], ["Si", 0.8333, 0.1667, 0.2129], ["C", 0.1667, 0.6667, 0.2263], ["C", 0.3333, 0.0, 0.2263], ["C", 0.1667, 0.1667, 0.2263], ["C", 0.3333, 0.5, 0.2263], ["C", 0.5, 0.8333, 0.2263], ["C", 0.5, 0.3333, 0.2263], ["C", 0.6667, 0.6667, 0.2263], ["C", 0.8333, 0.0, 0.2263], ["C", 0.6667, 0.1667, 0.2263], ["C", 0.8333, 0.5, 0.2263], ["C", 0.0, 0.8333, 0.2263], ["C", 0.0, 0.3333, 0.2263], ["H", 0.1667, 0.6667, 0.2489], ["H", 0.3333, 0.0, 0.2489], ["H", 0.1667, 0.1667, 0.2489], ["H", 0.3333, 0.5, 0.2489], ["H", 0.5, 0.8333, 0.2489], ["H", 0.5, 0.3333, 0.2489], ["H", 0.6667, 0.6667, 0.2489], ["H", 0.8333, 0.0, 0.2489], ["H", 0.6667, 0.1667, 0.2489], ["H", 0.8333, 0.5, 0.2489], ["H", 0.0, 0.8333, 0.2489], ["H", 0.0, 0.3333, 0.2489], ["O", 0.5551, 0.779, 0.8674], ["N", 0.0139, 0.0159, 0.9616], ["O", 0.1157, 0.8102, 0.6743], ["O", 0.7527, 0.7828, 0.7205], ["Sc", 0.6875, 0.0148, 0.9382], ["N", 0.4962, 0.236, 0.7722], ["Ge", 0.0509, 0.4066, 0.6407], ["Ge", 0.0601, 0.9383, 0.6772], ["O", 0.6569, 0.7429, 0.8167], ["O", 0.7113, 0.1855, 0.9174], ["O", 0.1779, 0.3093, 0.8593], ["N", 0.6593, 0.8284, 0.6174], ["O", 0.0004, 0.1895, 0.9124], ["O", 0.6684, 0.5978, 0.6572], ["Ge", 0.2358, 0.7224, 0.6352], ["O", 0.4002, 0.998, 0.9046], ["Ge", 0.164, 0.163, 0.6299], ["Ge", 0.622, 0.2156, 0.7543], ["N", 0.6711, 0.3343, 0.6162], ["N", 0.4778, 0.9178, 0.713], ["O", 0.9731, 0.0087, 0.8603], ["O", 0.8918, 0.5134, 0.8661], ["O", 0.3657, 0.6237, 0.8192], ["Ge", 0.9924, 0.6523, 0.9415], ["Ge", 0.914, 0.8564, 0.745], ["O", 0.94, 0.3752, 0.8143], ["O", 0.2663, 0.267, 0.9227], ["Ge", 0.468, 0.1683, 0.8898], ["Ge", 0.8192, 0.0923, 0.7495], ["Sc", 0.5648, 0.6072, 0.7363], ["O", 0.347, 0.2911, 0.8149], ["N", 0.1487, 0.5812, 0.6614], ["O", 0.4005, 0.819, 0.6571], ["Ge", 0.4473, 0.7646, 0.6916], ["N", 0.8852, 0.8926, 0.6624], ["O", 0.8488, 0.6926, 0.9648], ["Ge", 0.5773, 0.9136, 0.6384], ["O", 0.9832, 0.7897, 0.9202], ["O", 0.3257, 0.6626, 0.6125], ["Ge", 0.0483, 0.6259, 0.6874], ["Sc", 0.6853, 0.4795, 0.883], ["O", 0.8242, 0.1486, 0.9662], ["N", 0.5428, 0.3189, 0.9169], ["O", 0.7744, 0.7091, 0.8726], ["O", 0.6661, 0.3377, 0.9676], ["O", 0.9278, 0.7754, 0.8207], ["O", 0.3205, 0.1757, 0.6138], ["Ge", 0.3591, 0.618, 0.7819], ["O", 0.1813, 0.1134, 0.6643], ["O", 0.348, 0.6685, 0.965], ["O", 0.6561, 0.8141, 0.9666], ["O", 0.6645, 0.4879, 0.8084], ["Ge", 0.8925, 0.8587, 0.9399], ["N", 0.6636, 0.2442, 0.7164], ["Ge", 0.5127, 0.654, 0.8402], ["O", 0.4999, 0.8004, 0.923], ["Ge", 0.7509, 0.2485, 0.6382], ["Ge", 0.6622, 0.7701, 0.8948], ["O", 0.5731, 0.6084, 0.9147], ["O", 0.1898, 0.4605, 0.7745], ["O", 0.5004, 0.4776, 0.6143], ["Ge", 0.102, 0.1903, 0.9417], ["O", 0.3512, 0.1795, 0.9662], ["O", 0.8647, 0.5573, 0.6936], ["O", 0.8318, 0.5059, 0.9205], ["Ge", 0.0192, 0.1763, 0.876], ["O", 0.322, 0.1651, 0.8708], ["O", 0.9018, 0.2376, 0.8643], ["O", 0.0165, 0.5013, 0.6123], ["O", 0.4898, 0.4905, 0.8575], ["N", 0.7942, 0.9113, 0.9163], ["N", 0.4849, 0.4965, 0.9639], ["N", 0.8028, 0.0708, 0.7104], ["N", 0.8948, 0.3233, 0.6626], ["O", 0.1624, 0.8093, 0.9633], ["O", 0.7832, 0.702, 0.7662], ["O", 0.5894, 0.329, 0.6675], ["Ge", 0.0724, 0.6542, 0.8794], ["O", 0.9008, 0.2778, 0.7583], ["Ge", 0.9692, 0.4093, 0.8501], ["O", 0.1504, 0.33, 0.9662], ["O", 0.8366, 0.686, 0.6135], ["Ge", 0.4247, 0.3317, 0.9431], ["Ge", 0.7081, 0.3282, 0.9328], ["O", 0.6104, 0.2859, 0.8669], ["Ge", 0.3376, 0.3095, 0.8511], ["N", 0.1449, 0.3203, 0.6197], ["Ge", 0.8059, 0.9186, 0.694], ["Ge", 0.1297, 0.7173, 0.7534], ["Ge", 0.4753, 0.8839, 0.7521], ["Ge", 0.0137, 0.4222, 0.7806], ["O", 0.0723, 0.8452, 0.7506], ["O", 0.6253, 0.8431, 0.6735], ["O", 0.0186, 0.0091, 0.6132], ["Ge", 0.7617, 0.7597, 0.6376], ["O", 0.1434, 0.6558, 0.7189], ["O", 0.906, 0.0018, 0.7625], ["O", 0.4212, 0.6107, 0.7069], ["N", 0.303, 0.7697, 0.77], ["O", 0.1787, 0.8226, 0.6149], ["O", 0.504, 0.9854, 0.6132], ["Sc", 0.3425, 0.8497, 0.9346], ["Ge", 0.7633, 0.6757, 0.8028], ["Ge", 0.9439, 0.8338, 0.8562], ["O", 0.1413, 0.5588, 0.8603], ["O", 0.093, 0.8167, 0.8666], ["Ge", 0.4931, 0.3755, 0.7914], ["O", 0.1328, 0.6675, 0.9147], ["N", 0.6371, 0.0544, 0.7627], ["Ge", 0.5034, 0.6633, 0.9464], ["O", 0.6317, 0.0818, 0.6602], ["O", 0.0043, 0.9698, 0.7109], ["O", 0.5232, 0.7501, 0.7616], ["O", 0.5007, 0.9865, 0.9641], ["O", 0.4554, 0.5025, 0.7733], ["Ge", 0.6078, 0.437, 0.6373], ["O", 0.6035, 0.4638, 0.722], ["Ge", 0.6458, 0.0844, 0.6995], ["O", 0.9889, 0.5165, 0.9647], ["O", 0.989, 0.5664, 0.7707], ["O", 0.8069, 0.1568, 0.6133], ["Ge", 0.6875, 0.4079, 0.6991]]}, "definitions": "The barrier for holes is the channel's valence edge less the insulator's, and that for electrons is the insulator's conduction edge less the channel's. By our own rule, the glass's valence edge passes over one filled level for every 20 anions, which in oxides usually puts it 0.2 to 0.7 eV under the highest, and with nitrogen can put it further. Its conduction edge passes over up to as many empty levels that are spread over fewer than ten atoms.", "run_times": ["r²SCAN and HSE06 on the channel's crystal (8 atoms): 8 s on 16 vCPUs (Intel Xeon).", "melt, quench and vibrations of the glass with PET-MAD, 6 runs (111 atoms): 2,089 to 2,262 s each on 4 vCPUs (AMD EPYC).", "r²SCAN relaxation of the glass in the DFT code, 6 runs (111 atoms): 370 to 761 s each on 16 vCPUs (AMD EPYC, Intel Xeon).", "levels of the glass in the DFT code, once with HSE06 and twice with dielectric-dependent PBE0, 6 runs (111 atoms): 310 to 1,553 s each on 16 vCPUs (AMD EPYC, Intel Xeon).", "melt and quench of the insulator on the channel with PET-MAD, 10 runs (290 atoms): 1,181 to 2,045 s each on 16 vCPUs (AMD EPYC).", "r²SCAN relaxation of the stack in the DFT code, 10 runs (386 atoms): 203 to 824 s each on 16 vCPUs (AMD EPYC, Intel Xeon)."]}